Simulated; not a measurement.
{"formula": "K3PO3S", "space_group": "P2_1/m", "property": "spin–orbit splittings at the band edges", "method": {"name": "r²SCAN with spin–orbit coupling", "program": "dft", "known_error": "In our tests on 11 semiconductors with no atom heavier than tellurium, r²SCAN's split-off energies were typically 5% under the measured ones (in Carrier and Wei, arXiv:cond-mat/0403409), while its gaps are usually too narrow, and its spin splittings have had only one test against measurement (Sakano et al., arXiv:1205.3005)."}, "notes": ["The bands, and so the gap, were made self-consistent with spin–orbit coupling, with no atom moved.", "The crystal has an inversion, which with time reversal keeps every level twofold, so no band's spins are split.", "Coordinates of k are in the reciprocal axes of the conventional cell.", "The remaining notes are on the crystal's structure and ground state.", "The gap in r²SCAN is typically 20 to 30% too narrow, by our tests."], "values": {"r²SCAN_gap_without_the_coupling_eV": 4.57, "r²SCAN_gap_with_the_coupling_eV": 4.57, "valence_top_at": "zone-boundary point k = (0.5, 0, −0.5)", "conduction_bottom_at": "Γ", "valence_spin_splitting_meV": 0, "valence_spin_splitting_coefficient_α_eV_Å": 0, "conduction_spin_splitting_meV": 0, "conduction_spin_splitting_coefficient_α_eV_Å": 0}, "structure": {"cell": {"a": 6.347, "b": 5.754, "c": 8.6, "beta": 101.45}, "sites": [["K", "2e", 0.1781, 0.25, 0.0314], ["K", "2e", 0.2502, 0.25, 0.5055], ["K", "2e", 0.7168, 0.25, 0.2328], ["P", "2e", 0.8167, 0.25, 0.7058], ["O", "2e", 0.7018, 0.25, 0.5315], ["O", "4f", 0.0463, 0.5306, 0.2517], ["S", "2e", 0.5826, 0.25, 0.848]], "relaxed_in": "r²SCAN", "starting_structure": "a calculated one from the Open Quantum Materials Database"}, "ground_state": {"method": "r²SCAN", "program": "dft", "energy_above_hull_meV_per_atom": 0, "magnetic_order": "none"}, "notes_on_the_results": {"notes": ["Without the coupling, neither edge is a threefold level that lies clear of the other bands, so no split-off energy is given."]}, "run_times": {"this_property": ["r²SCAN+SOC single point with band energies (16 atoms, 36 k-points, with a search for the band edges over many further k-points): 15 s on 16 vCPUs (Intel Xeon)."]}}